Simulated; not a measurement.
{"formula": "KNaPu2Br8", "space_group": "P2/m", "property": "magnetic ground state among collinear orders", "method": {"name": "r²SCAN+U (U = 1 eV on Pu)", "program": "dft", "known_error": "Our tests don't give its error for the magnetic order of a compound of Np or Pu, and it can choose the wrong order, or give one to a crystal that really has none."}, "notes": ["The moments are spins alone, and a site's is that within a sphere whose radius is about 0.4 of its atom's shortest bond.", "The values with spin–orbit coupling rest on a further run, with no atom moved and the spins started along c. All the others leave it out. A small change in an actinide's spin doesn't show that the coupling matters little.", "The moments on plutonium are the spins alone, without the orbital moment, which opposes the spin and is usually as large or larger. The real moments on plutonium, and their order, may be quite different, or they may vanish. With five 5f electrons plutonium's real moment is about 1 μB at most, and with six it is zero, so a larger spin here doesn't mean a larger real moment.", "With spin–orbit coupling a gap in r²SCAN+U is usually too narrow, so it needn't be nearer the real one than the gap without."], "caution": "Some of these results are doubtful; see the notes after them.", "structure": {"cell": {"a": 6.836, "b": 8.997, "c": 7.158, "beta": 93.16}, "sites": [["K", "1a", 0, 0, 0], ["Na", "1b", 0, 0.5, 0], ["Pu", "2l", 0.5, 0.2549, 0.5], ["Br", "2m", 0.2773, 0, 0.636], ["Br", "2n", 0.2715, 0.5, 0.6489], ["Br", "4o", 0.2532, 0.2681, 0.1707]], "relaxed_in": "r²SCAN+U (U = 1 eV on Pu)", "starting_structure": "a calculated one from the Alexandria database"}, "values": {"magnetic_order": "antiferromagnetic", "kind_of_order_is_decided_in_this_method": false, "net_moment_μB_per_formula_unit": 0.0, "site_moments_μB": {"Pu": [4.79, -4.79]}, "with_spin_orbit": {"sizes_of_spin_moments_μB": {"Pu": 4.63}}, "without_it_on_the_same_k_points": {"sizes_of_spin_moments_μB": {"Pu": 4.8}}, "list_of_orders": [{"order": "the ground state's order (spins opposed in all of the Pu–Pu pairs at 4.41 Å, all at 4.59 Å, none at 6.84 Å and none at 7.16 Å)", "energy_meV_per_magnetic_atom": -0.1}, {"order": "spins opposed in all of the Pu–Pu pairs at 4.41 Å, all at 4.59 Å, all at 6.84 Å and none at 7.16 Å", "energy_meV_per_magnetic_atom": -0.1}, {"order": "spins opposed in all of the Pu–Pu pairs at 4.41 Å, all at 4.59 Å, none at 6.84 Å and all at 7.16 Å", "energy_meV_per_magnetic_atom": -0.1}, {"order": "spins opposed in none of the Pu–Pu pairs at 4.41 Å, all at 4.59 Å, all at 6.84 Å and all at 7.16 Å", "energy_meV_per_magnetic_atom": 0.0}, {"order": "parallel spins", "energy_meV_per_magnetic_atom": 0}]}, "ground_state": {"method": "r²SCAN+U", "program": "dft", "energy_above_hull_meV_per_atom": 38}, "notes_on_the_results": {"notes": ["By their coarse meshes of k-points, the list's energies can be several meV off.", "The lowest orders that were compared lie within 1 meV per magnetic atom of each other, so in this method the crystal would order only below about 10 K, if at all, unless other pairs of spins couple more strongly.", "The magnetic order is undecided, since the lowest states are too close to rank with confidence. One of them has a net moment of 10.0 μB per formula unit, and the values are for another. Spins are opposed in all of the Pu–Pu pairs at 4.41 Å and in all at 4.59 Å. The spins form alternating (010) layers, 4.4 to 4.6 Å apart.", "This is the lowest state found from 16 collinear starts. The list's distances and energies, per Pu, are from rougher runs with fewer k-points, on the structure relaxed from parallel spins. With the full k-points, and relaxed only where that promised a gain, this state lies 0.2 meV per Pu below parallel spins. Relaxing this order promised next to no gain, so its structure is the one to which the parallel start relaxed. The gap depends on the order: in r²SCAN+U and on the same k-points, another state, with a net moment of 10.0 μB per formula unit, has a gap that is 0.25 eV narrower. The list leaves out further states, from 0.0 up.", "The electrons with a U may settle in several states, and this is the lowest that a search found in this cell."]}}